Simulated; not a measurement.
{"material": "amorphous As₅₀Ga₁₇Te₃₃", "nominal_atomic_percent": {"As": 50.0, "Ga": 17.0, "Te": 33.0}, "how_its_cells_were_made": "A learned potential (a NEP) cooled 6 melts of about 100 atoms (starting temperature 1200 K) at 0.7 K/ps, under 0.3 GPa, and another, PET-MAD, annealed them. VASP, in r²SCAN+rVV10 without spin, then relaxed each glass's atoms and volume at 0 K. The melts were cooled under a load, which was chosen to bring six trial glasses near their measured densities. So fast a quench leaves more disorder than a real glass has, and the composition may really crystallise or unmix.", "cells": 6, "density": {"method": "The volume that VASP's r²SCAN+rVV10 gave after the learned potential's quench.", "known_error": "It was about 4% under the measured density in 32 chalcogenide glasses and films.", "g_per_cm3": 5.18}, "thermal_conductivity": {"method": "Calculated by the harmonic theory of Allen and Feldman, in r²SCAN+rVV10 without spin, by our plane-wave PAW DFT code. That relaxed each cell's atoms again at its volume, to 0.003 eV/Å, and found its force constants by perturbation theory, at 420 eV and Γ. They were interpolated to 4×4×4 wavevectors, with the long-ranged forces of the Born charges. Those forces are left out in cells 1, 2, 4 and 5, where the filled and empty levels at that k-point, which may be a defect's, lie within 0.5 eV, and the levels there are smeared by 0.05 eV. A mode's diffusivity sums its couplings to the others by the heat flux, and we gave that sum's delta function a Gaussian's standard deviation of 0.38 to 0.42 meV, which is four spacings of the lower half of the modes. The modes have Bose–Einstein statistics, and the structure is frozen at every temperature. Anharmonicity, the long free paths of sound waves, any electrons' heat and a film's interfaces are left out.", "known_error": "It usually reads low, and it failed its check on changes. For about 35 chalcogenide glasses and films at room temperature, it gave a median of about 0.75 of the measured value, and 0.6 to 1.15 for eight in ten. Most bulk selenides read about 0.7, as did Ge₂Sb₂Te₅, the best-measured film, while one laboratory's films and two Te-rich glasses mostly read high. It followed the changes among bulk Ge–Ga–Se glasses, but among like tellurides it did worse than assuming none. Other temperatures are unchecked, and many such glasses soften or crystallise below 600 K.", "numerical_tests": "In tests on about ten chalcogenide cells, another k-point moved the value at 300 K by up to 4%, and the recommended 500 eV by about 1% at most. Leaving out the Born charges' forces lowered it by 2 to 6%. VASP's force constants, with our own sum, gave 7% more in one cell. Twice the atoms moved GeSe₂'s by −1 ± 3%.", "at_300_k_w_per_m_k": 0.152, "its_standard_error_over_the_cells": 0.003, "by_cell_at_300_k_w_per_m_k": {"1": 0.145, "2": 0.151, "3": 0.16, "4": 0.15, "5": 0.158, "6": 0.146}, "thermal_diffusivity_at_300_k_mm2_per_s": 0.112, "by_temperature_w_per_m_k": {"100 K": 0.138, "150 K": 0.146, "200 K": 0.149, "250 K": 0.151, "300 K": 0.152, "400 K": 0.153, "500 K": 0.153, "600 K": 0.153}}, "minimum_thermal_conductivity": {"method": "Cahill and Pohl's formula, for comparison, with the speeds of sound from Voigt's averages of VASP's r²SCAN+rVV10 elastic constants. For those a learned potential proposed how the ions follow a strain.", "known_error": "It reads high. For about 35 chalcogenides, the value at 300 K was a median 1.3 times the measured one, and 1.1 to 2.1 for eight in ten. Such cells' Young's moduli average about 14% under the measured ones, so the speeds are probably a little low.", "longitudinal_and_transverse_speeds_km_per_s": [2.57, 1.42], "at_300_k_w_per_m_k": 0.31, "at_high_temperature_w_per_m_k": 0.32}, "thermodynamics": {"method": "Our harmonic sums over the same r²SCAN+rVV10 modes of our DFT code, at constant volume.", "known_error": "They weren't checked against measurements. They leave out anharmonicity, expansion, the glass transition and the configurational entropy.", "heat_capacity_j_per_g_k": {"100 K": 0.197, "150 K": 0.232, "200 K": 0.248, "250 K": 0.256, "300 K": 0.261, "400 K": 0.266, "500 K": 0.269, "600 K": 0.27}, "vibrational_entropy_at_300_k_j_per_k_and_mole_of_atoms": 41.7, "zero_point_energy_mev_per_atom": 24.9}, "vibrations": {"method": "Our sums over the same harmonic r²SCAN+rVV10 modes and Allen–Feldman diffusivities of our DFT code, with the cells pooled. A participation ratio is 1 where all atoms share a mode's energy equally.", "known_error": "They weren't checked against measurements. In four cells of various glasses, VASP's wavenumbers agreed within about 5 cm⁻¹ (root mean square). So small a cell describes the lowest band poorly, and overstates a localised mode's participation ratio.", "columns": ["per cent of the modes", "their mean diffusivity in mm²/s", "per cent of the conductivity at 300 K", "their mean participation ratio at Γ", "per cent of the infrared intensity at Γ, by the Born charges of cells 3 and 6"], "by_wavenumber_per_cm": {"0 to 20": [1.6, 0.594, 9.0, 0.29, 0.2], "20 to 40": [7.8, 0.32, 23.2, 0.42, 2.0], "40 to 60": [11.8, 0.221, 24.2, 0.43, 3.7], "60 to 80": [12.0, 0.169, 18.8, 0.46, 4.8], "80 to 100": [9.5, 0.112, 9.8, 0.43, 2.9], "100 to 120": [6.3, 0.061, 3.5, 0.29, 4.6], "120 to 140": [5.9, 0.036, 1.9, 0.23, 7.3], "140 to 160": [4.1, 0.022, 0.8, 0.14, 9.6], "160 to 180": [5.0, 0.021, 0.9, 0.11, 15.3], "180 to 200": [8.4, 0.031, 2.3, 0.18, 14.3], "200 to 220": [9.7, 0.032, 2.6, 0.2, 15.7], "220 to 240": [9.8, 0.024, 2.0, 0.18, 9.8], "240 to 260": [6.5, 0.016, 0.8, 0.11, 7.0], "260 to 280": [1.4, 0.004, 0.0, 0.04, 2.8], "280 to 300": [0.2, 0.0, 0.0, 0.03, 0.0]}}, "run_times": ["r²SCAN+rVV10 relaxation, perturbation theory and Allen–Feldman sums in our DFT code, 4 runs (98 to 102 atoms): 3,407 to 3,869 s each on 16 vCPUs (AMD EPYC).", "r²SCAN+rVV10 relaxation, perturbation theory with a field and Allen–Feldman sums in our DFT code, 2 runs (98 to 102 atoms): 3,171 to 3,552 s each on 16 vCPUs (AMD EPYC)."]}